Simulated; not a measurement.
{"formula": "MgTiO3", "space_group": "R-3", "property": "core-level shift in X-ray photoemission", "of": {"line": "Mg 2p", "reference": "magnesium, in space group 194"}, "method": {"name": "r²SCAN without spin–orbit coupling, with a core electron taken out of one atom in a supercell of 80 atoms, and the valence electrons relaxed (ΔSCF). Our own script subtracts the reference crystal's result", "program": "VASP 6.6.1, with our DFT code and pydefect 0.10.1 for a charged supercell's images", "known_error": "In our tests on 16 lines of oxides with a gap, 11 shifts were 0.4 to 1.5 eV above the measured ones, by 1.1 on average, and the others, which were Ti's and those of the narrow-gap Bi₂O₂Se, were up to 0.8 below them."}, "notes": ["The hole leaves the supercell charged. The screening part includes a correction of +0.51 eV for its periodic images, with the electrons' permittivity of 3.6 to 4.8 that our DFT code gives in r²SCAN.", "Where Mg is bonded to oxygen or fluorine, as here, its line is less sure than usual. In our tests on oxides, a second code's shifts differed from VASP's by 0.3 to 0.5 eV.", "Counted from the valence band's top, as the known error's measurements of such crystals are too, a shift tells as much of that top as of the atom's charge. Counted from the Fermi level, as most spectra are, the line would lie higher by up to that top's real distance from the conduction band. The top is r²SCAN's, whose error differs between kinds of state, so a small shift between two crystals with unlike tops may be the functional's.", "A positive shift is a higher binding energy than the reference's. The initial-state part is from the level's depth in the ground state, and the screening part is positive where the hole is screened less well than in the reference. Satellites, vibrations and surfaces are left out.", "The level's depth is from the crystal's own cell, and the screening part from two runs of the supercell with the same settings, with the hole and without. There the hole's atom is a species of its own, and the others may have softer PAW files.", "The reference was calculated at its measured structure.", "The remaining notes are on the crystal's structure and ground state.", "In a wide-gap oxide of Ti, V, Nb, Ta, Mo or W, the gap in r²SCAN is typically 0 to 15% below the measured edge of absorption, by our tests."], "values": {"binding_energy_from_the_valence_band_top_eV": 47.38, "binding_energy_shift_eV": -2.12, "initial_state_part_eV": -4.15, "screening_part_eV": 2.03, "counted_from": "the valence band's top", "reference_counted_from": "the Fermi level"}, "structure": {"cell": {"a": 5.054, "c": 13.879}, "sites": [["Mg", "6c", 0, 0, 0.1454], ["Ti", "6c", 0, 0, 0.356], ["O", "18f", 0.0177, 0.3717, 0.92]], "relaxed_in": "r²SCAN", "starting_structure": "a measured one from the Crystallography Open Database"}, "ground_state": {"method": "r²SCAN", "program": "our DFT code", "energy_above_hull_meV_per_atom": 0, "magnetic_order": "none"}, "run_times": {"this_property": ["Our DFT code, r²SCAN DFPT permittivity and Born charges with their ground state (10 atoms, 98 k-points, 98-point k-mesh for the density and further k-points of its own for the field's response): 7 s on 16 vCPUs (AMD EPYC).", "pydefect, image-charge correction: 2 s on 4 vCPUs (Intel Xeon).", "Its runs, timed or not, include those on its reference."]}}